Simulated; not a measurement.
{"formula": "MnSi", "space_group": "P2_1/c", "property": "magnetocrystalline anisotropy and orbital moments", "method": {"name": "r²SCAN with spin–orbit coupling, in the projected form, by second variation, summed by tetrahedra, without the spins' canting", "program": "dft", "known_error": "On 20 ferromagnetic metals in our tests, given their measured structures and orders, it had the measured easy direction for 16 and the anisotropy constant within a factor of two for 10, but another order can reverse its sign. r²SCAN has no unique form for spins that can tilt. On 60 random magnets with small cells, in the DFT code but with smearing, older PAW data and coarser k-meshes, the spin–orbit part in its multicollinear form, which we trust less, differed from the projected form's by a median of 21%, and had the other sign for 6."}, "notes": ["The anisotropy field is 2K/M, the magnetic hardness is √(K/μ₀M²), and the bound on the energy product is for a coercivity as large as that field.", "The anisotropy is for 0 K, and includes the dipolar energy. We haven't tested the orbital moments against measurements.", "The remaining notes are on the crystal's structure and ground state.", "r²SCAN can give a metal moments that are too large, or that the real one lacks, and can choose the wrong order."], "caution": "The crystal's structure or ground state is in some doubt; see the notes after the results.", "structure": {"cell": {"a": 4.489, "b": 4.508, "c": 5.3, "beta": 119.09}, "sites": [["Mn", "4e", 0.1854, 0.1407, 0.3941], ["Si", "4e", 0.3197, 0.6435, 0.5876]], "relaxed_in": "r²SCAN", "starting_structure": "a calculated one from the Alexandria database"}, "values": {"anisotropy_constant_MJ_per_m3": 0.46, "anisotropy_energy_meV_per_magnetic_atom": 0.067, "easy_axis": "[0.88 0 1]", "hard_axis": "[3 0 −1]", "direction_is_clear_of_the_k_point_error": true, "anisotropy_field_T": 1.2, "magnetic_hardness_parameter": 0.79, "bound_on_the_energy_product_kJ_per_m3": 184, "spin_magnetisation_T": 0.96, "orbital_moments_μB": {"spins along [0.88 0 1]": {"Mn": 0.028}, "spins along b": {"Mn": 0.027}}}, "measured": ["Measured on MnSi (B20, P213): saturation magnetisation 0.205 T (bulk).", "Measured on MnSi (P213): saturation magnetisation 0.188 T (field-induced saturation, low temperature)."], "ground_state": {"method": "r²SCAN", "program": "dft", "energy_above_hull_meV_per_atom": 92, "magnetic_order": "ferromagnetic", "kind_of_order_is_decided_in_this_method": false}, "notes_on_the_results": {"notes": ["Spin–orbit coupling is added to the collinear state by second variation. In r²SCAN the spin moments within atomic spheres are Mn 2.08, Si −0.13 μB.", "The easiest direction is [0.88 0 1]. Spins along b cost 0.067 meV per magnetic atom more, and along [3 0 −1], the hardest, 0.078. The barrier between the first two is K = 0.46 MJ/m³, to within about 0.01 from the k-points and how they are summed.", "In meV per magnetic atom, the energy along b less that along [0.88 0 1] is made of +0.071 from spin–orbit coupling in second variation with smearing, +0.000 from removing the smearing and −0.003 from the dipolar fields between the atoms (without a sample's shape). Half the change in each element's spin–orbit energy is Mn +0.071, Si −0.001. That splits what two elements cause together equally between them, and would add up to the first part if second order were exact.", "Orbital moments are means over a site's atoms, projected on orthogonalised (Löwdin) atomic orbitals, in second variation, and positive where parallel to the atom's spin.", "The dipolar part is summed over the spin density of the run without spin–orbit coupling. It leaves out each atom's field on itself, taking an atom to be all the points that lie nearest to it. With touching spheres as the atoms, it would be −0.002 meV per magnetic atom, in place of −0.003.", "In its projected form, r²SCAN sees the spin density only along the direction that is being tested, so a tilt of the spins away from that direction has no exchange field. Symmetry lets the spins cant when they lie along some of these directions. The projected form leaves out the energy of that canting, which can exceed the whole anisotropy, and reverse its sign.", "The finest k-mesh has 3,072 points. The directions' energies are summed on it by tetrahedra, which have no smearing but converge more slowly with the k-mesh. The density, the spin and orbital moments and the elements' shares have a Gaussian smearing of 0.1 eV. The PAW data and the cutoff, of 528 eV, are the defaults of the DFT code.", "The remaining notes are on the crystal's structure and ground state.", "The crystal lies 92 meV per atom above another structure of this formula, a measured one (COD 9013972) in space group P2_13.", "The magnetic order is undecided, since the lowest states are too close to rank with confidence."]}, "run_times": {"this_property": ["r²SCAN single point (8 atoms, 384 k-points, spin-polarised): 49 s on 4 vCPUs (Intel Xeon).", "NumPy and SciPy, dipolar sum over the spin density: 7 s on 4 vCPUs (Intel Xeon).", "r²SCAN single point with force-theorem magnetic anisotropy, continued from the converged state (8 atoms, 384 k-points, 3,072-point k-mesh for the non-self-consistent bands, spin-polarised): 9.1 min on 4 vCPUs (Intel Xeon).", "Together these used 40 vCPU-minutes."]}}